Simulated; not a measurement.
{"what": "The passage of one Pb atom through monolayer 1H-MoS₂ with three empty S columns about one ring.", "series": ["Metals through monolayer 1H-MoS₂ with three empty S columns about one ring (the metal changes)", "Pb through openings in monolayer 1H-MoS₂ (the opening changes)"], "method": "Plane-wave PAW DFT in our DFT code, with a smooth cutoff about 450 eV, Gaussian smearing of 0.01 eV, a dipole correction and a search for lower electronic states at each minimum and top. Structures, and every value that names no other method, are from r²SCAN+rVV10 on Γ alone, at its own lattice constant. The values of HSE06+rVV10, rev-vdW-DF2, RPBE are single points at those structures, and not their own minima or saddles. HSE06's rVV10 has our DFT code's own fitted damping. RPBE has no dispersion. Each value under energies includes the change that r²SCAN+rVV10 gave on a Γ-centred 3×3 k-mesh. The periodic cell is neutral, with one guest, and the sheet free-standing, with no substrate, metal film or field. Energies are static, with no zero-point or thermal terms, and with collinear spin and no spin–orbit coupling.", "search": "The learned potential PET-MAD-S 1.6 proposed the structures: it dropped the atom on up to ten spots of each face (or of one, where they're alike) and put it at 16 random places in the sheet, all within 2.4 Å of the defect's middle, and relaxed 14 ways through, of which 3 had their minima relaxed in DFT. The minima and tops given here were then relaxed in r²SCAN+rVV10, with every atom free and the cell fixed, the tops by a climbing elastic band. The atom was also dropped into the widest channel in r²SCAN+rVV10 itself. The path is the lowest over all those hops, which may be joined through copies by symmetry. Hops that looked far lower than the highest weren't climbed. No path was tried on which the atom stays behind in place of one of the sheet's, so a lower route may exist. The landings and the path were chosen on the coarser k-mesh. In choosing the deepest minimum, one more within 0.15 eV of the lowest was also compared on the finer one.", "lab_check": "The barriers are unchecked, as we found no measured one for a metal's passage through a known opening. Against related measurements, mostly on supported sheets or bulk crystals, r²SCAN+rVV10 missed two of our marks. Taking a top under the free atom's energy plus 0.3 eV as passable, it gave 4 of 5 reported outcomes (3 of them inferred with DFT's help), but not the only one that was blocked, Au at bilayer silica. For K on graphene it gave a binding 46% (0.46 eV) stronger, and a height just over 7% lower, than those on graphite, against marks of 25% and 7%. It met our marks on 6 bond lengths in graphene's holes (1.2% off on average; 4 are EXAFS fits of N-doped carbon powders) and on adatoms' sites and magnetism (5 of 6 right, but not Co's site).", "known_errors": "The search can miss a lower path or minimum. A second one, with other random starts and twice the effort, moved 5 of 58 random cases' barriers by over 0.1 eV: one down by 0.4 eV (53%), and four up by 8 to 14%. Another learned potential led DFT to a barrier over 0.1 eV lower in 2 of 27 (by 4 to 5%), and to such a deeper minimum in 1 of 28 (by 7% of its binding). Cells about twice as large moved 10 barriers by 0.05 eV on average (1.5% of their mean, but 45% of the smallest), and their binding energies by up to 7%, though the cases that depend most on the k-mesh weren't among them. In 4 cases VASP, on the same structures, differed by up to 0.02 eV in the barrier (at most 8%) and up to 0.13 eV in the binding energy (29% of that one).", "definitions": "A minimum counts if the guest has pulled none of the sheet's atoms from its place and lies within 3.2 Å of the defect's axis, or else only where no other was found. A landing is the lowest such one that an atom dropped from that side relaxed into, which can lie within the sheet, or at which the proposed paths stopped at over 2.1 Å from the middle on that side, if the way from there has the same top. A barrier is the path's top over that landing, so it leaves out the energy to get away again afterwards. The binding energy is the free atom's and the empty sheet's, less that of the deepest minimum that counts, which needn't lie on the path. A height is over the sheet's middle plane, as that lies about the atom. The solid metal is fcc Pb.", "empty_sheet": {"cell": "Mo27S48", "unstrained_lattice_constant_A": 3.172, "faces_are_alike": true, "widest_straight_channel_radius_to_the_nuclei_A": 1.84, "cell_moment_muB": {"r²SCAN+rVV10": 2.0, "HSE06+rVV10": 2.0, "rev-vdW-DF2": 0.0, "RPBE": 2.0}, "highest_filled_and_lowest_empty_level_from_the_upper_vacuum_eV": {"r²SCAN+rVV10": [-5.76, -5.4], "HSE06+rVV10": [-6.04, -5.14]}, "about": "This is the lowest form that was found from starts near the plain cut. One whose atoms have hopped to other sites could be lower.", "largest_move_as_the_opening_relaxed_A": 0.34}, "free_atom_moment_muB": {"r²SCAN+rVV10": 2.0, "HSE06+rVV10": 2.0, "rev-vdW-DF2": 2.0, "RPBE": 2.0}, "outcome": "In r²SCAN+rVV10 the opening holds the atom 3.4 eV more tightly than the perfect sheet does, so getting away costs more than passing.", "energies": {"barrier_from_above_eV": {"r²SCAN+rVV10": 2.74, "HSE06+rVV10": 1.87, "rev-vdW-DF2": 2.91, "RPBE": 3.58}, "binding_energy_eV": {"r²SCAN+rVV10": 4.46, "HSE06+rVV10": 4.55, "rev-vdW-DF2": 4.65, "RPBE": 3.85}, "top_over_the_free_atom_eV": {"r²SCAN+rVV10": -1.73, "HSE06+rVV10": -2.68, "rev-vdW-DF2": -1.74, "RPBE": -0.27}, "deepest_minimum_over_the_solid_metal_eV": {"r²SCAN+rVV10": -1.36}, "top_over_the_solid_metal_eV": {"r²SCAN+rVV10": 1.37}, "deepest_minimum_over_an_adatom_on_the_perfect_sheet_eV": {"r²SCAN+rVV10": -3.35, "HSE06+rVV10": -3.45, "rev-vdW-DF2": -3.49, "RPBE": -3.26}, "top_over_an_adatom_on_the_perfect_sheet_eV": {"r²SCAN+rVV10": -0.61, "HSE06+rVV10": -1.58, "rev-vdW-DF2": -0.58, "RPBE": 0.33}}, "agreement": {"barrier_from_above": "The 4 functionals span 1.71 eV (62% of r²SCAN+rVV10's value), and agree on the sign.", "binding_energy": "The 4 functionals span 0.80 eV (18% of r²SCAN+rVV10's value), and agree on the sign.", "top_over_the_free_atom": "The 4 functionals span 2.41 eV (139% of r²SCAN+rVV10's value), and agree on the sign."}, "rates": {"about": "log₁₀ of the passages a second of an atom at the upper landing, by Arrhenius's law with an assumed, and not calculated, attempt frequency of 10¹³ per second. It leaves out getting away on the far side, and the atom's leaving by easier ways.", "at_100_C": {"r²SCAN+rVV10": -24.0, "HSE06+rVV10": -12.3, "rev-vdW-DF2": -26.3, "RPBE": -35.4, "spread_in_decades": 23.1}, "at_400_C": {"r²SCAN+rVV10": -7.5, "HSE06+rVV10": -1.0, "rev-vdW-DF2": -8.8, "RPBE": -13.8, "spread_in_decades": 12.8}}, "landing_from_above": {"height_A": 2.5, "nearest_neighbours_A": {"Mo": [2.91, 3.03, 3.03]}, "guest_hirshfeld_moment_muB": 0.0, "guest_bader_charge_e": 0.37, "largest_move_of_a_sheet_atom_A": 0.25, "cell_moment_muB": {"r²SCAN+rVV10": 0.0, "HSE06+rVV10": 0.0, "rev-vdW-DF2": 0.0, "RPBE": 0.0}, "highest_filled_and_lowest_empty_level_from_the_upper_vacuum_eV": {"r²SCAN+rVV10": [-5.73, -4.8], "HSE06+rVV10": [-6.02, -4.66]}}, "top_of_the_path": {"height_A": 0.0, "nearest_neighbours_A": {"Mo": [2.56, 2.59, 2.71, 2.86]}, "guest_hirshfeld_moment_muB": 0.04, "guest_bader_charge_e": -0.59, "sheet_bonds_opened": ["Mo–Mo from 2.81 to 4.97 Å", "Mo–Mo from 2.84 to 3.80 Å"], "sheet_bonds_made": ["Mo–S from 3.97 to 2.51 Å", "Mo–S from 3.97 to 2.51 Å"], "largest_move_of_a_sheet_atom_A": 1.5, "cell_moment_muB": {"r²SCAN+rVV10": 0.0, "HSE06+rVV10": 0.0, "rev-vdW-DF2": 0.0, "RPBE": 0.0}, "highest_filled_and_lowest_empty_level_from_the_upper_vacuum_eV": {"r²SCAN+rVV10": [-5.67, -5.25], "HSE06+rVV10": [-5.97, -5.12]}, "energy_of_bending_the_sheet_alone_eV": 3.38}, "path": {"about": "From above to below, in r²SCAN+rVV10, without the finer mesh. Energies count from the landing from above, and the images' include the smearing's entropy.", "steps": [{"minimum_eV": 0.0, "height_A": 2.5, "nearest_neighbours_A": {"Mo": [2.91, 3.03, 3.03]}}, {"hop": "climbed", "top_eV": 2.67, "images_height_A": [2.5, 2.47, 1.72, 1.36, 0.0, -1.39, -1.79, -2.48, -2.5], "images_eV": [0.0, 0.13, 1.71, 2.26, 2.69, 2.26, 2.15, 0.12, 0.0], "images_cell_moment_muB": [0, 0, 0, 0, 0, 0, 0, 0, 0]}, {"minimum_eV": 0.0, "height_A": -2.5, "nearest_neighbours_A": {"Mo": [2.91, 3.03, 3.03]}}], "crosses_this_far_from_the_axis_A": 1.1, "higher_paths_tops_eV": [2.84, 3.05]}, "structures": {"about": "Cartesian positions in Å, from r²SCAN+rVV10, of the guest and of 24 of the sheet's atoms about its way.", "cell": [[14.276, 8.242, 0.0], [-14.276, 8.242, 0.0], [0.0, 0.0, 17.0]], "empty": ["Mo 3.05 1.74 0.00", "S -3.13 3.54 1.55", "S -3.13 3.54 -1.55", "Mo 0.00 1.65 0.00", "Mo -1.56 4.42 0.00", "S 0.00 3.32 1.59", "S 0.00 3.32 -1.59", "Mo 1.56 4.42 0.00", "S 3.13 3.54 1.55", "S 3.13 3.54 -1.55", "Mo -3.07 -3.56 0.00", "S -1.51 -4.49 1.54", "S -1.51 -4.49 -1.54", "Mo 0.00 -3.51 0.00", "Mo -1.57 -0.68 0.00", "Mo 1.57 -0.68 0.00", "S 2.95 -1.66 1.58", "S 2.95 -1.66 -1.58", "Mo -4.66 -0.88 0.00", "S -2.95 -1.66 1.58", "S -2.95 -1.66 -1.58", "S -4.67 0.93 1.55", "S -4.67 0.93 -1.55", "Mo -3.05 1.74 0.00"], "landing_from_above": ["Pb -0.17 -0.10 2.49", "Mo 3.08 1.78 0.00", "S -3.12 3.52 1.53", "S -3.12 3.52 -1.54", "Mo 0.23 1.56 -0.02", "Mo -1.54 4.41 0.00", "S 0.03 3.31 1.56", "S 0.03 3.34 -1.58", "Mo 1.57 4.44 0.00", "S 3.15 3.58 1.55", "S 3.15 3.57 -1.56", "Mo -3.10 -3.58 0.00", "S -1.53 -4.48 1.54", "S -1.53 -4.49 -1.55", "Mo -0.06 -3.47 -0.01", "Mo -1.47 -0.85 0.00", "Mo 1.46 -0.58 -0.02", "S 2.88 -1.63 1.56", "S 2.90 -1.65 -1.58", "Mo -4.65 -0.89 0.00", "S -2.97 -1.71 1.58", "S -2.96 -1.71 -1.57", "S -4.65 0.92 1.54", "S -4.65 0.92 -1.55", "Mo -3.04 1.69 -0.01"], "top_of_the_path": ["Pb -0.72 0.81 0.00", "Mo 3.45 1.52 0.00", "S -3.12 3.56 1.55", "S -3.12 3.56 -1.55", "Mo 1.21 2.53 0.00", "Mo -1.57 4.58 0.00", "S 0.09 3.85 1.60", "S 0.09 3.85 -1.60", "Mo 1.57 4.99 0.00", "S 3.00 3.47 1.49", "S 3.00 3.47 -1.49", "Mo -3.29 -3.81 0.00", "S -1.69 -4.63 1.59", "S -1.69 -4.63 -1.59", "Mo -0.25 -3.66 0.00", "Mo -1.52 -1.62 0.00", "Mo 1.83 -0.48 0.00", "S 3.02 -1.65 1.58", "S 3.02 -1.65 -1.58", "Mo -4.72 -0.94 0.00", "S -3.12 -1.96 1.60", "S -3.12 -1.96 -1.60", "S -4.73 0.85 1.58", "S -4.73 0.85 -1.58", "Mo -3.25 1.76 0.00"]}, "run_times": ["relaxation with r²SCAN+rVV10 in our DFT code (3 atoms): 6 s on 8 vCPUs (AMD EPYC).", "starting structures, relaxed by the learned potential PET-MAD-S 1.6 (75 atoms): 55 s on 4 vCPUs (AMD EPYC).", "r²SCAN+rVV10 relaxations in our DFT code, with searches for lower electronic states, 25 runs (75 to 76 atoms): 338 to 1,198 s each on 16 vCPUs (AMD EPYC, Intel Xeon).", "a search for resting places and paths, by the learned potential PET-MAD-S 1.6 (76 atoms): 1,048 s on 8 vCPUs (AMD EPYC).", "r²SCAN+rVV10 climbing elastic band in our DFT code, with a search for lower electronic states at its top, 3 runs (76 atoms): 1,017 to 1,372 s each on 16 vCPUs (AMD EPYC 9755, Intel Xeon).", "single points in our DFT code, with searches for lower electronic states, by r²SCAN+rVV10, rev-vdW-DF2, RPBE, 5 runs (1 to 76 atoms): 247 to 1,609 s each on 16 vCPUs (AMD EPYC, Intel Xeon Platinum 8259CL).", "HSE06+rVV10 single point in our DFT code, started from r²SCAN+rVV10's, with searches for lower electronic states, 2 runs (76 atoms): 41 to 78 s each on one H100.", "single points in our DFT code, with searches for lower electronic states, by r²SCAN+rVV10 (75 atoms): 567 s on 16 vCPUs (AMD EPYC).", "HSE06+rVV10 single point in our DFT code, started from r²SCAN+rVV10's, with searches for lower electronic states, 2 runs (1 to 75 atoms): 20 to 61 s each on one H200.", "r²SCAN+rVV10 relaxation of the solid metal in our DFT code (1 atoms): 16 s on 8 vCPUs (AMD EPYC)."]}